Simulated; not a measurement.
{"formula": "K2Ag2ZrSe4", "space_group": "C222", "property": "effective masses", "method": {"name": "r²SCAN+rVV10 without spin–orbit coupling or phonons, as the bare bands' conductivity masses, averaged over each edge's carriers at 300 K", "program": "The DFT code and BoltzTraP2 26.3.1", "known_error": "In our tests against HSE06 with spin–orbit coupling, r²SCAN's mean masses were 8% off for the electrons of 12 semiconductors and 13% off for the holes of nine, which were mostly too light."}, "notes": ["A carrier's mass is the harmonic mean over directions.", "The distance to the next band is the least at one k-point, among the states within 0.1 eV of the edge.", "Coordinates of k are in the reciprocal axes of the conventional cell.", "The remaining notes are on the crystal's structure and ground state.", "r²SCAN+rVV10 puts Cu's and Ag's filled d levels too high, so such a compound's gap is typically 0.6 to 1.1 eV too narrow, and can close."], "structure": {"cell": {"a": 6.131, "b": 13.587, "c": 6.113}, "sites": [["K", "4k", 0.25, 0.25, 0.2605], ["Ag", "2a", 0, 0, 0], ["Ag", "2c", 0.5, 0, 0.5], ["Zr", "2b", 0, 0.5, 0], ["Se", "8l", 0.235, 0.3864, 0.7652]], "relaxed_in": "r²SCAN+rVV10", "starting_structure": "a calculated one from the Open Quantum Materials Database"}, "values": {"electron_mass_mₑ": 0.44, "electron_masses_by_direction_mₑ": {"along b": 0.4, "along a": 0.41, "along c": 0.55}, "electron_density_of_states_mass_mₑ": 0.42, "effective_density_of_conduction_states_at_300_K_per_cm3": 6.8e+18, "conduction_bottom_at": "Γ", "distance_to_the_next_conduction_band_eV": 0.66, "hole_mass_mₑ": 0.97, "hole_masses_by_direction_mₑ": {"along b": 0.64, "along a": 1.3, "along c": 1.3}, "hole_density_of_states_mass_mₑ": 1.1, "effective_density_of_valence_states_at_300_K_per_cm3": 3e+19, "valence_top_at": "zone-boundary point k = (0, 0, 0.5)", "distance_to_the_next_valence_band_eV": 0.35}, "ground_state": {"method": "r²SCAN+rVV10", "program": "dft", "energy_above_hull_meV_per_atom": 27, "magnetic_order": "none"}, "run_times": {"this_property": ["r²SCAN+rVV10 single point with band energies, 2 runs (9 atoms, 36 k-points): 18 s (bands at 41 k-points) and 28 s (bands at 42 k-points) on 4 vCPUs (Intel Xeon).", "r²SCAN+rVV10 single point with band energies, 4 runs (9 atoms, 36 k-points): from 11 s (bands at 252 k-points) to 37 s (bands at 216 k-points) on 16 vCPUs, summing to 93 s.", "BoltzTraP2, band interpolation and Boltzmann transport (9 atoms, 3 bands, 519 irreducible k-points): 15 s on 4 vCPUs (AMD EPYC).", "Together these used 29 vCPU-minutes."]}}